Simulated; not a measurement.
{"what": "The passage of one Cu atom through monolayer 1H-MoSe₂ with no defect.", "series": ["Metals through monolayer 1H-MoSe₂ with no defect (the metal changes)", "Cu through openings in monolayer 1H-MoSe₂ (the opening changes)", "Cu through sheets with no defect (the sheet changes)"], "method": "Plane-wave PAW DFT in our DFT code, with a smooth cutoff about 450 eV, Gaussian smearing of 0.01 eV, a dipole correction and a search for lower electronic states at each minimum and top. Structures, and every value that names no other method, are from r²SCAN+rVV10 on Γ alone, at its own lattice constant. The values of HSE06+rVV10, rev-vdW-DF2, RPBE are single points at those structures, and not their own minima or saddles. HSE06's rVV10 has our DFT code's own fitted damping. RPBE has no dispersion. Each value under energies includes the change that r²SCAN+rVV10 gave on a Γ-centred 3×3 k-mesh. The periodic cell is neutral, with one guest, and the sheet free-standing, with no substrate, metal film or field. Energies are static, with no zero-point or thermal terms, and with collinear spin and no spin–orbit coupling.", "search": "The learned potential PET-MAD-S 1.6 proposed the structures: it dropped the atom on up to ten spots of each face (or of one, where they're alike) and put it at 16 random places in the sheet, all within 2.5 Å of the cell's middle, and relaxed 7 ways through, of which 1 had its minima relaxed in DFT. The minima and tops given here were then relaxed in r²SCAN+rVV10, with every atom free and the cell fixed, the tops by a climbing elastic band. The atom was also dropped on any of the usual sites that those lacked in r²SCAN+rVV10 itself. The path is the lowest over all those hops, which may be joined through copies by symmetry. Hops that looked far lower than the highest weren't climbed. No path was tried on which the atom stays behind in place of one of the sheet's, so a lower route may exist.", "lab_check": "The barriers are unchecked, as we found no measured one for a metal's passage through a known opening. Against related measurements, mostly on supported sheets or bulk crystals, r²SCAN+rVV10 missed two of our marks. Taking a top under the free atom's energy plus 0.3 eV as passable, it gave 4 of 5 reported outcomes (3 of them inferred with DFT's help), but not the only one that was blocked, Au at bilayer silica. For K on graphene it gave a binding 46% (0.46 eV) stronger, and a height just over 7% lower, than those on graphite, against marks of 25% and 7%. It met our marks on 6 bond lengths in graphene's holes (1.2% off on average; 4 are EXAFS fits of N-doped carbon powders) and on adatoms' sites and magnetism (5 of 6 right, but not Co's site).", "known_errors": "The search can miss a lower path or minimum. A second one, with other random starts and twice the effort, moved 5 of 58 random cases' barriers by over 0.1 eV: one down by 0.4 eV (53%), and four up by 8 to 14%. Another learned potential led DFT to a barrier over 0.1 eV lower in 2 of 27 (by 4 to 5%), and to such a deeper minimum in 1 of 28 (by 7% of its binding). Cells about twice as large moved 10 barriers by 0.05 eV on average (1.5% of their mean, but 45% of the smallest), and their binding energies by up to 7%, though the cases that depend most on the k-mesh weren't among them. In 4 cases VASP, on the same structures, differed by up to 0.02 eV in the barrier (at most 8%) and up to 0.13 eV in the binding energy (29% of that one).", "definitions": "A minimum counts if the guest has pulled none of the sheet's atoms from its place, or else only where no other was found. A landing is the lowest such one that an atom dropped from that side relaxed into, which can lie within the sheet, or at which the proposed paths stopped at over 2.2 Å from the middle on that side, if the way from there has the same top. A barrier is the path's top over that landing, so it leaves out the energy to get away again afterwards. The binding energy is the free atom's and the empty sheet's, less that of the deepest minimum that counts, which needn't lie on the path. A height is over the sheet's middle plane, as that lies about the atom. The solid metal is fcc Cu.", "empty_sheet": {"cell": "Mo27Se54", "unstrained_lattice_constant_A": 3.304, "faces_are_alike": true, "widest_straight_channel_radius_to_the_nuclei_A": 1.91, "cell_moment_muB": {"r²SCAN+rVV10": 0.0, "HSE06+rVV10": 0.0, "rev-vdW-DF2": 0.0, "RPBE": 0.0}, "highest_filled_and_lowest_empty_level_from_the_upper_vacuum_eV": {"r²SCAN+rVV10": [-5.58, -4.01], "HSE06+rVV10": [-5.81, -3.87]}}, "free_atom_moment_muB": {"r²SCAN+rVV10": 1.0, "HSE06+rVV10": 1.0, "rev-vdW-DF2": 1.0, "RPBE": 1.0}, "energies": {"barrier_from_above_eV": {"r²SCAN+rVV10": 2.04, "HSE06+rVV10": 2.07, "rev-vdW-DF2": 2.17, "RPBE": 2.45}, "binding_energy_eV": {"r²SCAN+rVV10": 1.62, "HSE06+rVV10": 1.26, "rev-vdW-DF2": 1.22, "RPBE": 0.68}, "top_over_the_free_atom_eV": {"r²SCAN+rVV10": 0.42, "HSE06+rVV10": 0.81, "rev-vdW-DF2": 0.95, "RPBE": 1.77}, "deepest_minimum_over_the_solid_metal_eV": {"r²SCAN+rVV10": 2.52}, "top_over_the_solid_metal_eV": {"r²SCAN+rVV10": 4.56}}, "agreement": {"barrier_from_above": "The 4 functionals span 0.41 eV (20% of r²SCAN+rVV10's value), and agree on the sign.", "binding_energy": "The 4 functionals span 0.94 eV (58% of r²SCAN+rVV10's value), and agree on the sign.", "top_over_the_free_atom": "The 4 functionals span 1.35 eV (321% of r²SCAN+rVV10's value), and agree on the sign."}, "rates": {"about": "log₁₀ of the passages a second of an atom at the upper landing, by Arrhenius's law with an assumed, and not calculated, attempt frequency of 10¹³ per second. It leaves out getting away on the far side, and the atom's leaving by easier ways.", "at_100_C": {"r²SCAN+rVV10": -14.6, "HSE06+rVV10": -15.0, "rev-vdW-DF2": -16.3, "RPBE": -20.1, "spread_in_decades": 5.5}, "at_400_C": {"r²SCAN+rVV10": -2.3, "HSE06+rVV10": -2.5, "rev-vdW-DF2": -3.2, "RPBE": -5.3, "spread_in_decades": 3.1}}, "landing_from_above": {"height_A": 2.87, "nearest_neighbours_A": {"Se": [2.33, 2.33, 2.33], "Mo": [2.87]}, "guest_hirshfeld_moment_muB": 0.28, "guest_bader_charge_e": 0.31, "largest_move_of_a_sheet_atom_A": 0.11, "cell_moment_muB": {"r²SCAN+rVV10": 1.0, "HSE06+rVV10": 1.0, "rev-vdW-DF2": 1.0, "RPBE": 1.0}, "highest_filled_and_lowest_empty_level_from_the_upper_vacuum_eV": {"r²SCAN+rVV10": [-4.27, -3.96], "HSE06+rVV10": [-4.35, -3.75]}}, "top_of_the_path": {"height_A": 0.0, "nearest_neighbours_A": {"Mo": [2.29, 2.29, 2.31], "Se": [2.48, 2.48, 2.56, 2.56, 2.56, 2.56]}, "guest_hirshfeld_moment_muB": 0.11, "guest_bader_charge_e": 0.16, "largest_move_of_a_sheet_atom_A": 0.41, "cell_moment_muB": {"r²SCAN+rVV10": 1.0, "HSE06+rVV10": 1.0, "rev-vdW-DF2": 1.0, "RPBE": 1.0}, "highest_filled_and_lowest_empty_level_from_the_upper_vacuum_eV": {"r²SCAN+rVV10": [-4.91, -4.48], "HSE06+rVV10": [-5.36, -4.28]}, "energy_of_bending_the_sheet_alone_eV": 2.81}, "path": {"about": "From above to below, in r²SCAN+rVV10, without the finer mesh. Energies count from the landing from above, and the images' include the smearing's entropy.", "steps": [{"minimum_eV": 0.0, "height_A": 2.87, "nearest_neighbours_A": {"Se": [2.33, 2.33, 2.33], "Mo": [2.87]}}, {"hop": "not climbed, as it looked far lower than the highest"}, {"minimum_eV": 0.2, "height_A": 3.11, "nearest_neighbours_A": {"Se": [2.41, 2.41, 2.41]}}, {"hop": "climbed", "top_eV": 2.04, "images_height_A": [3.11, 2.29, 1.47, 0.93, 0.0, -0.77, -1.47, -2.37, -3.11], "images_eV": [0.2, 0.62, 0.74, 1.03, 2.04, 1.19, 0.74, 0.58, 0.2], "images_cell_moment_muB": [1.0, 1.0, 1.0, 1.0, 1.0, 1.0, 1.0, 1.0, 1.0]}, {"minimum_eV": 0.2, "height_A": -3.11, "nearest_neighbours_A": {"Se": [2.41, 2.41, 2.41]}}, {"hop": "not climbed, as it looked far lower than the highest"}, {"minimum_eV": 0.0, "height_A": -2.87, "nearest_neighbours_A": {"Se": [2.33, 2.33, 2.33], "Mo": [2.87]}}]}, "structures": {"about": "Cartesian positions in Å, from r²SCAN+rVV10, of the guest and of 24 of the sheet's atoms about its way.", "cell": [[14.866, 8.583, 0.0], [-14.866, 8.583, 0.0], [0.0, 0.0, 17.0]], "empty": ["Mo 3.30 1.91 0.00", "Se -3.30 3.81 1.66", "Se -3.30 3.81 -1.66", "Mo 0.00 1.91 0.00", "Se 1.65 0.95 1.66", "Se 1.65 0.95 -1.66", "Mo -1.65 4.77 0.00", "Se 0.00 3.81 1.66", "Se 0.00 3.81 -1.66", "Mo 0.00 -3.81 0.00", "Mo -1.65 -0.95 0.00", "Se 0.00 -1.91 1.66", "Se 0.00 -1.91 -1.66", "Mo 1.65 -0.95 0.00", "Se 3.30 -1.91 1.66", "Se 3.30 -1.91 -1.66", "Mo -4.96 -0.95 0.00", "Se -3.30 -1.91 1.66", "Se -3.30 -1.91 -1.66", "Se -4.96 0.95 1.66", "Se -4.96 0.95 -1.66", "Mo -3.30 1.91 0.00", "Se -1.65 0.95 1.66", "Se -1.65 0.95 -1.66"], "landing_from_above": ["Cu 0.00 1.91 2.93", "Mo 3.32 1.93 0.02", "Se -3.33 3.83 1.68", "Se -3.30 3.82 -1.65", "Mo 0.00 1.91 0.06", "Se 1.73 0.91 1.72", "Se 1.64 0.96 -1.61", "Mo -1.68 4.78 0.01", "Se 0.00 3.91 1.72", "Se 0.00 3.80 -1.61", "Mo 0.00 -3.82 0.00", "Mo -1.65 -0.98 0.01", "Se 0.00 -1.94 1.68", "Se 0.00 -1.91 -1.65", "Mo 1.64 -0.98 0.01", "Se 3.32 -1.93 1.66", "Se 3.29 -1.90 -1.66", "Mo -4.95 -0.95 0.00", "Se -3.32 -1.93 1.66", "Se -3.30 -1.90 -1.66", "Se -4.98 0.95 1.66", "Se -4.95 0.96 -1.66", "Mo -3.32 1.93 0.01", "Se -1.73 0.91 1.72", "Se -1.64 0.96 -1.61"], "top_of_the_path": ["Cu -0.05 0.03 0.00", "Mo 3.35 1.94 0.00", "Se -3.29 3.83 1.66", "Se -3.29 3.83 -1.66", "Mo 0.04 2.31 0.00", "Se 1.70 0.97 1.62", "Se 1.70 0.97 -1.62", "Mo -1.63 4.83 0.00", "Se 0.01 4.01 1.76", "Se 0.01 4.01 -1.76", "Mo 0.00 -3.86 0.00", "Mo -1.98 -1.19 0.00", "Se 0.01 -1.96 1.62", "Se 0.01 -1.96 -1.62", "Mo 1.95 -1.13 0.00", "Se 3.45 -1.99 1.74", "Se 3.45 -1.99 -1.74", "Mo -4.99 -1.00 0.00", "Se -3.47 -2.01 1.76", "Se -3.47 -2.01 -1.76", "Se -4.96 0.93 1.66", "Se -4.96 0.93 -1.66", "Mo -3.35 1.93 0.00", "Se -1.67 0.97 1.62", "Se -1.67 0.97 -1.62"]}, "run_times": ["relaxation with r²SCAN+rVV10 in our DFT code (3 atoms): 7 s on 8 vCPUs (AMD EPYC).", "starting structures, relaxed by the learned potential PET-MAD-S 1.6 (81 atoms): 41 s on 4 vCPUs (AMD EPYC).", "r²SCAN+rVV10 relaxations in our DFT code, with searches for lower electronic states, 7 runs (81 to 82 atoms): 140 to 450 s each on 16 vCPUs (AMD EPYC).", "a search for resting places and paths, by the learned potential PET-MAD-S 1.6 (82 atoms): 591 s on 8 vCPUs (Intel Xeon).", "r²SCAN+rVV10 climbing elastic band in our DFT code, with a search for lower electronic states at its top (82 atoms): 1,547 s on 16 vCPUs (AMD EPYC).", "single points in our DFT code, with searches for lower electronic states, by r²SCAN+rVV10, rev-vdW-DF2, RPBE, 4 runs (1 to 82 atoms): 31 to 786 s each on 16 vCPUs (AMD EPYC).", "HSE06+rVV10 single point in our DFT code, started from r²SCAN+rVV10's, with searches for lower electronic states, 3 runs (1 to 82 atoms): 22 to 43 s each on one H200.", "single points in our DFT code, with searches for lower electronic states, by r²SCAN+rVV10 (81 atoms): 293 s on 16 vCPUs (AMD EPYC).", "HSE06+rVV10 single point in our DFT code, started from r²SCAN+rVV10's, with searches for lower electronic states (81 atoms): 45 s on one H100.", "r²SCAN+rVV10 relaxation of the solid metal in our DFT code (1 atoms): 8 s on 8 vCPUs (AMD EPYC)."]}